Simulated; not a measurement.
{"formula": "Pd4In3Al", "space_group": "P4/mmm", "property": "electric field gradients and quadrupole couplings", "method": {"name": "r²SCAN", "program": "our DFT code", "known_error": "In our tests on 74 crystals, 83 quadrupole couplings of various elements lay typically 10% from the measured ones, and within 25% four times in five, though small ones can be far off."}, "notes": ["The gradients are for atoms at rest. Vzz is the tensor's principal value of largest size. A coupling is the size of eQVzz/h, for the isotope's tabulated quadrupole moment Q (Stone, IAEA, INDC(NDS)-0833, 2021). A site's number counts its element's sites in the structure's order.", "Spin–orbit coupling is left out, which can move the gradients at and beside In. In our tests it moved some heavy elements' by next to nothing, and Bi's in Bi₂Se₃ by over half."], "caution": "Some of these results are doubtful; see the notes after them.", "values": {"sites": {"Pd1": {"Vzz_1e21_V_per_m2": 3.14, "asymmetry": 0.0, "isotope": "105Pd", "quadrupole_coupling_size_MHz": 50.2, "highest_NQR_line_MHz": 15.0}, "Pd2": {"Vzz_1e21_V_per_m2": -1.21, "asymmetry": 0.0, "isotope": "105Pd", "quadrupole_coupling_size_MHz": 19.3, "highest_NQR_line_MHz": 5.79}, "In1": {"Vzz_1e21_V_per_m2": 0.11, "asymmetry": 0.0, "isotope": "115In", "quadrupole_coupling_size_MHz": 2.14, "highest_NQR_line_MHz": 0.357}, "In2": {"Vzz_1e21_V_per_m2": -2.63, "asymmetry": 0.0, "isotope": "115In", "quadrupole_coupling_size_MHz": 49.2, "highest_NQR_line_MHz": 8.19}, "Al": {"Vzz_1e21_V_per_m2": 0.62, "asymmetry": 0.0, "Vzz_axis": "along c", "isotope": "27Al", "quadrupole_coupling_size_MHz": 2.21, "highest_NQR_line_MHz": 0.664}}}, "structure": {"cell": {"a": 3.144, "c": 13.467}, "sites": [["Pd", "2g", 0, 0, 0.1286], ["Pd", "2g", 0, 0, 0.3935], ["In", "1c", 0.5, 0.5, 0], ["In", "2h", 0.5, 0.5, 0.2591], ["Al", "1d", 0.5, 0.5, 0.5]], "relaxed_in": "r²SCAN", "starting_structure": "a calculated one from the Alexandria database"}, "ground_state": {"method": "r²SCAN", "program": "our DFT code", "energy_above_hull_meV_per_atom": 23, "magnetic_order": "none"}, "notes_on_the_results": {"notes": ["By Löwdin's projections, Al's p orbital along the axis of Vzz holds 0.72 electrons, and the two across it 0.75 each on average. These counts move charge from anions to cations, so they compare only between sites with like neighbours, and to about 0.03 electron. In our tests an imbalance of under 0.2 electron followed the gradient poorly.", "The gradient at Pd1 and Pd2 is what is left of large parts that cancel. In our repeats of gradients over 0.3 × 10²¹ V/m² that passed our other checks, our DFT code's and VASP's sizes differed by over a quarter at 3 of 36 sites of Pd and 12 of 55 of Pt.", "At Pd1, Pd2, In1 and In2, a coarser mesh of k-points may change the gradient by up to a quarter, or by 0.04 × 10²¹ V/m² where it is small."]}, "run_times": {"this_property": ["Our DFT code, r²SCAN single point with electric field gradients (8 atoms, 2,888 k-points): 11 s on 16 vCPUs (AMD EPYC).", "Our DFT code, r²SCAN single point with electric field gradients (8 atoms, 1,350 k-points): 24 s on 4 vCPUs (AMD EPYC).", "Our DFT code, r²SCAN single point (8 atoms, 676 k-points): 23 s on 4 vCPUs (AMD EPYC).", "Together these used 6.1 vCPU-minutes."]}}